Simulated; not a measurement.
{"formula": "Cs3ThPu2Te6", "space_group": "C2/m", "property": "a calculation that gave no result", "of": {"calculation": "a calculation of field gradients", "settings": {"element": "Cs", "spin_orbit": false}}, "method": {"name": "a calculation of field gradients, for the crystal as relaxed in r²SCAN+rVV10", "program": "dft"}, "notes": ["The remaining notes are on the crystal's structure and ground state.", "A partly filled 5f shell has several states in r²SCAN, and a calculation can end in one that is up to 0.1 eV per atom above the lowest, with another gap and another ranking of the magnetic orders. In our tests, r²SCAN's volumes for metals with moments on plutonium ran from 6% too small to 10% too large.", "The ground state's moments on plutonium are the spins alone, without the orbital moments that spin–orbit coupling brings. The real moments on plutonium, and their order, may be quite different, and in many such metals they vanish.", "r²SCAN+rVV10 can give a metal moments that are too large, or that the real one lacks, and can choose the wrong order."], "caution": "The crystal's structure or ground state is in some doubt; see the notes after the results.", "structure": {"cell": {"a": 8.026, "b": 13.944, "c": 9.265, "beta": 106.87}, "sites": [["Cs", "2a", 0, 0, 0], ["Cs", "4g", 0, 0.3306, 0], ["Th", "2d", 0, 0.5, 0.5], ["Pu", "4h", 0, 0.1668, 0.5], ["Te", "4i", 0.2381, 0, 0.6972], ["Te", "8j", 0.2289, 0.3366, 0.6959]], "relaxed_in": "r²SCAN+rVV10", "starting_structure": "a calculated one from the Alexandria database"}, "ground_state": {"method": "r²SCAN+rVV10", "program": "dft", "energy_above_hull_meV_per_atom": 0, "magnetic_order": "antiferromagnetic"}, "notes_on_the_results": {"notes": ["It was stopped before it finished.", "The remaining notes are on the crystal's structure and ground state.", "In its magnetic order, a distortion strains the crystal by up to 0.3% and shifts atoms by up to 0.01 Å, which is averaged out in the structure that is given.", "The ground state's Fermi level lies less than 0.1 eV above a gap of about 0.4 eV, with 2 electrons between them for every 24 atoms. Spin–orbit coupling, which is left out, splits the 5f bands of plutonium, and DFT can miss strong correlation in them, so the real states at the Fermi level may be quite different."]}, "run_times": {"this_calculation": ["r²SCAN+rVV10 single point with electric field gradients, with its SCF unconverged (24 atoms, 90 k-points, spin-polarised): 24 min on 16 vCPUs (Intel Xeon).", "r²SCAN+rVV10 single point with electric field gradients, with its SCF unconverged, 2 runs (24 atoms, 192 k-points, spin-polarised): 29 to 62 min each on 32 vCPUs (Intel Xeon).", "r²SCAN+rVV10 single point with electric field gradients, out of memory (24 atoms, 192 k-points, spin-polarised): 3 s on 32 vCPUs (Intel Xeon).", "Together these used 56 vCPU-hours."]}}